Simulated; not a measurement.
{"property": "formation energy and charge levels of a defect in a 2D semiconductor or insulator", "host": "monolayer SnO (litharge type)", "formula": "SnO", "defect": "an adatom of H", "symbol": "H_ad", "series": ["Adatoms on monolayer SnO, with what is put in changing", "Monolayers with H as an adatom, with the host changing"], "method": "Plane-wave PAW DFT in our DFT code, on a free-standing monolayer that repeats only in its plane, with no symmetry and no vibrations. r²SCAN+rVV10 made 95 rough relaxations in a cell of 64 sites at one k-point, from different sites, remade bonds, random moves and net spins, and from the lowest neutral shapes among 120 relaxations in the learned potential PET-MAD and in another. r²SCAN+rVV10 relaxed the lowest few at each charge in the main cell of 100 sites at Γ, and HSE06, which has no dispersion here, relaxed the lowest few of those, and each charge's shape at the next. r²SCAN+rVV10 also tried HSE06's lowest. rev-vdW-DF2 relaxed only r²SCAN+rVV10's lowest, or failing that HSE06's. Each of these three functionals has its own lattice, which is held. Forces were brought under 0.025 eV/Å. The charges from −2 to +2 were tried. The screened hybrid is a single point on HSE06's structure. It is r²SCAN with a share of exact exchange that follows the sheet's calculated screening, from 21% at short range to 100% at long range. Spin–orbit coupling is only in the values that name it, which are single points with any moment along the normal. Each listed charge's lowest state in the main cell was tested by our DFT code's search for lower electronic states. A charged cell is corrected to a lone defect by our own form of the dielectric-slab correction (after Komsa and others, Phys. Rev. X 4, 031044), with r²SCAN+rVV10's static polarisabilities and the far atoms' potentials.", "lab_check_and_known_error": "This kind missed its lab check for levels, sites and ionisation energies, and passed it for the type of doping. The levels were measured by tunnelling in Mo and W dichalcogenides on substrates, while these sheets are free, and are themselves uncertain by 0.1 to 0.35 eV. With spin–orbit shifts added, HSE06's one-electron levels missed 21 measured depths by 0.30 eV on average (14% of the gap, against a mark of 10%), mostly by being shallower, and ordered 87% of clearly different pairs rightly. Its charge transition levels missed 12 by 0.29 eV (15%), the screened hybrid's by 0.27 (14%), and both ordered only 55% rightly. HSE06 had the measured type of doping in 24 of 26 cases, and the site, shape or spin in 10 of 14, some of them measured on thicker crystals, and two hosts' ionisation energies missed by 3% on average. Before doubtful measurements were set aside those were 25 of 29, 10 of 15 and, for three hosts, 6%. No formation energy was checked against a measurement. In r²SCAN+rVV10, and mostly in Mo and W dichalcogenides, a cell about twice as large moved formation energies and levels by 0.02 eV on average (under 1% of the mean energy or gap), though a shallow carrier's can move by 0.2. In that functional VASP repeated 49 formation energies to 0.02 eV on average (0.7% of their mean size), and 99 levels to under 0.01 eV (0.3% of the gap). In 59 cases from across this kind, a search with three times the starts found an HSE06 state that was over 0.1 eV lower (4% of a typical gap) at 10 of 195 charges, by up to 0.85 eV, though at none in a Mo or W dichalcogenide.", "definitions": "A defect counts as named while its guests stay near their sites and no other atom leaves its own by most of a bond. Other defects of the same atoms, such as swaps, weren't searched in full. Charge transition levels are thermodynamic, between the lowest shapes and spins found at each charge, and include the weakly screened energy of charging a sheet in vacuum. Of the band gaps, only the screened hybrid's and G₀W₀'s have that energy too, so a level just beyond another method's edge (a negative depth) can be inside a free sheet's gap. The screened hybrid's depths can be a few tenths of an eV too large, as its gap is mostly wider than G₀W₀'s and lacks spin–orbit coupling. A substrate or a dielectric would narrow the gap, and make donors and acceptors shallower. A carrier spreads over the cell if its mean weight on the outer half of the atoms is over 60% of that on all. A charge that is only such a carrier isn't counted, and a method that doesn't hold a charge has no value for its levels. A defect that is positive at mid-gap acts as a donor, and one that is negative as an acceptor, while a neutral one may still be a deep trap. There two charges are given where a level lies within 0.1 eV, and a neutral defect's spread carrier counts as given up. The screening length is 2π times the in-plane polarisability. One-electron levels are Kohn–Sham eigenvalues above that method's valence band, aligned by the far atoms with no charge correction. They're among the ten bands on either side of the last filled one, less those that spread over the cell. Without spin or spin–orbit coupling each holds two electrons. HSE06's solid reservoirs have r²SCAN+rVV10's cells, which are scaled to its own minimum unless they hold layers, chains or molecules. In a limit that is rich in one of the host's elements, the monolayer sets the other's, and no further compound is considered. A method in which the monolayer is unstable against its elements has no such limits. Heights count from the bent sheet, and nearest atoms are in Å from the defect's middle, with z along the normal. Moments are Hirshfeld's. A small v is a vacancy.", "notes": ["The defects' structures include a slight distortion of the whole sheet.", "H_ad(-2) fits the model of its charge poorly, so its correction is less sure.", "At the charge +2, r²SCAN+rVV10 didn't hold a further hole at the defect, though a run held it with the same atoms as another defect.", "In the screened hybrid the charge -2 isn't listed as stable, since it's the lowest only at Fermi levels where the perfect sheet itself traps carriers, or within 0.05 eV of those."], "host_values": {"lattice_constants_Å": {"HSE06": [3.778], "r²SCAN+rVV10": [3.755], "rev-vdW-DF2": [3.815]}, "bonds_in_HSE06_Å": {"Sn–O": [2.22]}, "band_gap_eV": {"HSE06": 3.99, "screened hybrid": 5.62, "r²SCAN+rVV10": 3.42, "rev-vdW-DF2": 3.05, "r²SCAN+rVV10 with spin–orbit coupling": 3.41, "G₀W₀ from r²SCAN, on HSE06's structure": 5.5}, "valence_band_from_the_vacuum_eV": {"HSE06": -6.1, "screened hybrid": -7.05, "r²SCAN+rVV10": -5.85, "rev-vdW-DF2": -5.58, "r²SCAN+rVV10 with spin–orbit coupling": -5.86}, "static_screening_length_in_r²SCAN+rVV10_Å": 35.6, "carriers_trapped_by_the_perfect_sheet": {"about": "In the same cells and methods, the sheet with no defect was searched for a pair of holes or of electrons that traps itself, from joined atoms and broken bonds, and in HSE06 for a single carrier, from a few distortions. A positive depth means that they are lower trapped than in the band, and a negative one that the state is metastable. No barrier to trapping was calculated, and none of this was checked against a measurement.", "states": [{"carriers": "an electron", "structure_in_HSE06": "Of the host's atoms, these have drawn apart: O–Sn from 2.22 to 3.40 Å (×2). The sheet bends by 0.2 Å across the cell. The largest moment is 0.62 μB, on Sn.", "transition": "(0/-1)", "below_the_conduction_band_eV": {"HSE06": 0.28, "screened hybrid": 0.99}}, {"carriers": "two electrons", "structure_in_HSE06": "Of the host's atoms, these have drawn together: Sn–Sn from 3.78 to 2.96 Å. Of the host's atoms, these have drawn apart: O–Sn from 2.22 to 3.37 Å (×2) and O–Sn from 2.22 to 3.41 Å (×2). The sheet bends by 0.2 Å across the cell.", "transition": "(0/-2)", "below_the_conduction_band_eV": {"HSE06": 0.14, "screened hybrid": 0.84, "r²SCAN+rVV10": -0.21}}, {"carriers": "a hole", "structure_in_HSE06": "No bond is made or broken. The largest moment is 0.52 μB, on Sn.", "transition": "(+1/0)", "above_the_valence_band_eV": {"HSE06": 0.01, "screened hybrid": 0.78}}, {"carriers": "two holes", "structure_in_HSE06": "One O lies 0.25 Å from the sheet's middle plane, with 1 O at 1.45 Å and 2 Sn at 2.18 and 2.20 Å. A site of O is empty, and around it Sn–Sn is 3.74, 3.85, 3.89, 4.02, 4.16 and 4.33 Å, against 3.54 and 3.78 Å in the perfect sheet. Of the host's atoms, these have drawn apart: O–Sn from 2.22 to 2.68 Å and O–Sn from 2.22 to 2.90 Å. The sheet bends by 0.3 Å across the cell.", "transition": "(+2/0)", "above_the_valence_band_eV": {"HSE06": -1.02, "screened hybrid": -0.39, "r²SCAN+rVV10": -1.55}}]}, "formation_energy_eV_per_formula_unit": {"HSE06": -2.35, "r²SCAN+rVV10": -2.63, "rev-vdW-DF2": -2.62}}, "formation_energy_when_neutral_eV": {"caution": "Some of these results are doubtful; see the notes after them.", "from H₂ gas": {"HSE06": 1.22, "r²SCAN+rVV10": 1.28, "rev-vdW-DF2": 1.2}, "notes_on_the_results": {"caution": ["In HSE06 the neutral adatom has moved one of the sheet's atoms 1.8 Å off its site, so this isn't a plain adatom's value."]}}, "energy_released_as_the_free_neutral_atom_joins_the_sheet_eV": {"HSE06": 1.05, "r²SCAN+rVV10": 1.06, "rev-vdW-DF2": 1.23}, "charge_with_the_Fermi_level_at_mid_gap": {"HSE06": "+1", "screened hybrid": "+1 or -1", "r²SCAN+rVV10": "+1 or -1", "rev-vdW-DF2": "+1"}, "charges_stable_within_the_gap": {"HSE06": [1, -1], "screened hybrid": [1, -1]}, "charge_transition_levels": [{"transition": "(+1/0)", "caution": "Some of these results are doubtful; see the notes after them.", "from_the_vacuum_eV": {"HSE06": -3.75, "screened hybrid": -3.82, "r²SCAN+rVV10": -3.94, "rev-vdW-DF2": -3.77, "r²SCAN+rVV10 with spin–orbit coupling": -3.96}, "above_the_valence_band_eV": {"HSE06": 2.35, "screened hybrid": 3.23, "r²SCAN+rVV10": 1.91, "rev-vdW-DF2": 1.81, "r²SCAN+rVV10 with spin–orbit coupling": 1.9}, "below_the_conduction_band_eV": {"HSE06": 1.64, "screened hybrid": 2.39, "r²SCAN+rVV10": 1.51, "rev-vdW-DF2": 1.23, "r²SCAN+rVV10 with spin–orbit coupling": 1.5}, "notes_on_the_results": {"caution": ["In HSE06 the neutral adatom has moved one of the sheet's atoms 1.8 Å off its site, so this isn't a plain adatom's value. In HSE06 the charge 0 is never the lowest (negative U)."]}}, {"transition": "(0/-1)", "caution": "Some of these results are doubtful; see the notes after them.", "from_the_vacuum_eV": {"HSE06": -4.16, "screened hybrid": -4.48, "r²SCAN+rVV10": -4.22, "rev-vdW-DF2": -4.07, "r²SCAN+rVV10 with spin–orbit coupling": -4.23}, "above_the_valence_band_eV": {"HSE06": 1.94, "screened hybrid": 2.57, "r²SCAN+rVV10": 1.63, "rev-vdW-DF2": 1.52, "r²SCAN+rVV10 with spin–orbit coupling": 1.63}, "below_the_conduction_band_eV": {"HSE06": 2.05, "screened hybrid": 3.05, "r²SCAN+rVV10": 1.78, "rev-vdW-DF2": 1.53, "r²SCAN+rVV10 with spin–orbit coupling": 1.78}, "notes_on_the_results": {"caution": ["In HSE06 the neutral adatom has moved one of the sheet's atoms 1.8 Å off its site, so this level may join two forms. In HSE06 the charge 0 is never the lowest (negative U)."]}}, {"transition": "(-1/-2)", "caution": "Some of these results are doubtful; see the notes after them.", "from_the_vacuum_eV": {"HSE06": -1.57, "screened hybrid": -1.63, "r²SCAN+rVV10": -1.7, "rev-vdW-DF2": -1.61, "r²SCAN+rVV10 with spin–orbit coupling": -1.72}, "above_the_valence_band_eV": {"HSE06": 4.53, "screened hybrid": 5.42, "r²SCAN+rVV10": 4.15, "rev-vdW-DF2": 3.97, "r²SCAN+rVV10 with spin–orbit coupling": 4.14}, "below_the_conduction_band_eV": {"HSE06": -0.54, "screened hybrid": 0.2, "r²SCAN+rVV10": -0.74, "rev-vdW-DF2": -0.92, "r²SCAN+rVV10 with spin–orbit coupling": -0.73}, "notes_on_the_results": {"caution": ["In HSE06 and the screened hybrid the perfect sheet's own level for trapped electrons is deeper than this one or within 0.2 eV of it, so in this step the defect holds them little better, if at all. At the charge -2 the carrier is lower when spread over the cell in r²SCAN+rVV10, where a higher state that holds it is counted."]}}, {"transition": "(+1/-1)", "from_the_vacuum_eV": {"HSE06": -3.95, "screened hybrid": -4.15, "r²SCAN+rVV10": -4.08, "rev-vdW-DF2": -3.92, "r²SCAN+rVV10 with spin–orbit coupling": -4.09}, "above_the_valence_band_eV": {"HSE06": 2.15, "screened hybrid": 2.9, "r²SCAN+rVV10": 1.77, "rev-vdW-DF2": 1.67, "r²SCAN+rVV10 with spin–orbit coupling": 1.77}, "below_the_conduction_band_eV": {"HSE06": 1.84, "screened hybrid": 2.72, "r²SCAN+rVV10": 1.64, "rev-vdW-DF2": 1.38, "r²SCAN+rVV10 with spin–orbit coupling": 1.64}}], "agreement_of_the_methods": "HSE06, r²SCAN+rVV10 and rev-vdW-DF2 agree on the sign of the formation energy from the elements, and span 0.08 eV, or 6% of the largest. HSE06, screened hybrid, r²SCAN+rVV10 and rev-vdW-DF2 agree on its charge at mid-gap, though a level lies close to there. From the vacuum, the 4 functionals' (+1/0) levels span 0.19 eV, or 5% of HSE06's gap. From the vacuum, the 4 functionals' (0/-1) levels span 0.41 eV, or 10% of HSE06's gap. From the vacuum, the 4 functionals' (-1/-2) levels span 0.13 eV, or 3% of HSE06's gap. From the vacuum, the 4 functionals' (+1/-1) levels span 0.23 eV, or 6% of HSE06's gap.", "states": [{"charge": 1, "method": "HSE06", "net_spin_μB": 0, "structure": "One O lies 1.20 Å along the normal and 0.70 Å sideways from a site of O, with 1 H at 0.96 Å and 3 Sn at 2.22 and 2.40 (×2) Å. From it, that site's other neighbours are 1 Sn at 3.54 Å. One H lies 1.89 Å along the normal and 1.36 Å sideways from a site of O, with 1 O at 0.96 Å. The sheet bends by 0.3 Å across the cell.", "Bader_charges_e": ["O -1.28", "H +0.56"], "one_electron_levels_in_the_gap_eV": {"HSE06": ["3.40: empty, 71% on Sn, 28% on O", "3.83: empty, 71% on Sn, 28% on O", "3.92: empty, 69% on Sn, 29% on O"], "r²SCAN+rVV10 with spin–orbit coupling": ["2.76 (×2): empty", "3.23 (×2): empty", "3.33 (×2): empty"]}, "charge_correction_eV": 0.76, "nearest_atoms": ["O 0.00 -0.02 1.39", "H 0.00 -0.67 2.10", "Sn 0.00 -1.06 -0.57", "Sn 0.00 2.40 -1.19", "O 1.67 2.12 0.09", "O -1.67 2.12 0.09", "Sn 2.30 0.65 1.47", "Sn -2.30 0.65 1.47", "O 2.13 -1.16 0.25", "O -2.14 -1.16 0.25", "O 0.00 -2.92 0.36", "Sn 2.08 -3.07 1.38", "Sn -2.08 -3.07 1.37"], "next_states_found": [{"higher_by_eV": {"HSE06": 0.22}, "net_spin_μB": 0, "structure": "One O lies 1.93 Å along the normal from a site of O, with 1 H at 0.96 Å and 2 Sn at 2.21 Å. From it, that site's other neighbours are 2 Sn at 3.62 Å. One H lies 1.73 Å beyond the sheet's outer plane of atoms, in line with a site of O along the normal, with 1 O at 0.96 Å. The sheet bends by 0.3 Å across the cell."}]}, {"charge": 0, "method": "HSE06", "net_spin_μB": 1, "structure": "One O lies 1.77 Å along the normal and 0.05 Å sideways from a site of O, with 1 H at 0.96 Å and 2 Sn at 2.24 Å. From it, that site's other neighbours are 2 Sn at 3.39 and 3.43 Å. One H lies 1.57 Å beyond the sheet's outer plane of atoms, in line with a site of O along the normal, with 1 O at 0.96 Å. The sheet bends by 0.3 Å across the cell.", "largest_moments_μB": ["Sn 0.36", "Sn 0.34"], "Bader_charges_e": ["O -1.29", "H +0.56"], "one_electron_levels_in_the_gap_eV": {"HSE06": ["1.90: up, filled, 76% on Sn, 24% on O", "3.85: up, empty, 72% on Sn, 27% on O", "3.97 (×2): up, empty, 70% on Sn, 30% on O", "3.18: down, empty, 76% on Sn, 24% on O", "3.88: down, empty, 71% on Sn, 28% on O"], "r²SCAN+rVV10 with spin–orbit coupling": ["1.70: filled", "2.66: empty", "3.27: empty", "3.30: empty", "3.39 (×2): empty"]}, "nearest_atoms": ["O 0.00 -0.01 1.90", "H 0.00 -0.04 2.87", "Sn 0.00 1.69 -1.08", "Sn 0.00 -1.64 -1.07", "Sn -2.20 0.03 1.50", "Sn 2.21 0.03 1.50", "O 1.84 1.64 0.15", "O -1.84 1.64 0.16", "O 1.87 -1.59 0.15", "O -1.87 -1.59 0.15"], "next_states_found": [{"higher_by_eV": {"HSE06": 0.39}, "net_spin_μB": 1, "structure": "One H lies 1.38 Å beyond the sheet's outer plane of atoms, leaning from its nearest atom, with 1 Sn at 1.82 Å."}]}, {"charge": -1, "method": "HSE06", "net_spin_μB": 0, "structure": "One H lies 1.11 Å beyond the sheet's outer plane of atoms, leaning from its nearest atom, with 1 Sn at 1.84 Å. Of the host's atoms, these have drawn apart: O–Sn from 2.22 to 3.31 Å (×2). The sheet bends by 0.1 Å across the cell.", "Bader_charges_e": ["H -0.49"], "one_electron_levels_in_the_gap_eV": {"HSE06": ["0.11 (×2): filled, 60% on Sn, 39% on O", "0.39: filled, 60% on Sn, 27% on O, 13% on H", "3.86: empty, 69% on Sn, 26% on O, 5% on H"], "r²SCAN+rVV10 with spin–orbit coupling": ["0.13 (×2): filled", "0.18 (×2): filled", "0.40 (×2): filled", "3.30 (×2): empty"]}, "charge_correction_eV": 0.71, "nearest_atoms": ["H 0.00 0.00 2.36", "Sn -1.21 1.21 1.69", "O 0.33 1.64 0.25", "O -1.64 -0.33 0.25", "Sn -1.48 -2.35 1.24", "Sn 2.36 1.49 1.25", "O 0.30 -2.19 0.00", "O 2.20 -0.29 0.00", "Sn 2.17 -2.15 1.25", "Sn 0.28 -0.26 -1.02"], "next_states_found": [{"higher_by_eV": {"HSE06": 1.04}, "net_spin_μB": 0, "structure": "One O lies 1.82 Å along the normal and 0.26 Å sideways from a site of O, with 1 H at 0.96 Å and 2 Sn at 2.22 Å. From it, that site's other neighbours are 2 Sn at 3.44 and 3.55 Å. One H lies 1.62 Å beyond the sheet's outer plane of atoms, with 1 O at 0.96 Å. Of the host's atoms, these have drawn together: Sn–Sn from 3.78 to 3.07 Å. Of the host's atoms, these have drawn apart: O–Sn from 2.22 to 2.82 Å and O–Sn from 2.22 to 2.89 Å. The sheet bends by 0.5 Å across the cell."}]}, {"charge": -2, "method": "HSE06", "net_spin_μB": 1, "structure": "One O lies 0.83 Å along the normal and 0.60 Å sideways from a site of O, with 3 Sn at 2.10 (×2) and 2.13 Å. From it, that site's other neighbours are 1 Sn at 3.19 Å. One H lies 1.15 Å beyond the sheet's outer plane of atoms, leaning from its nearest atom, with 1 Sn at 1.84 Å. Of the host's atoms, these have drawn apart: O–Sn from 2.22 to 3.28 Å and O–Sn from 2.22 to 3.33 Å. The sheet bends by 0.2 Å across the cell.", "largest_moments_μB": ["Sn 0.45", "Sn 0.20"], "Bader_charges_e": ["O -1.36", "H -0.49"], "one_electron_levels_in_the_gap_eV": {"HSE06": ["0.41: up, filled, 60% on Sn, 26% on O, 14% on H", "2.56: up, filled, 75% on Sn, 25% on O", "3.86: up, empty, 70% on Sn, 26% on O", "3.91: up, empty, 70% on Sn, 28% on O", "0.05: down, filled, 61% on Sn, 39% on O", "0.42: down, filled, 60% on Sn, 26% on O, 14% on H", "3.68: down, empty, 74% on Sn, 26% on O", "3.87: down, empty, 69% on Sn, 26% on O, 5% on H"], "r²SCAN+rVV10 with spin–orbit coupling": ["0.04: filled", "0.08 (×2): filled", "0.12 (×2): filled", "0.16 (×2): filled", "0.43 (×2): filled", "2.38: filled", "3.20: empty", "3.32 (×2): empty", "3.37: empty"]}, "charge_correction_eV": 2.85, "nearest_atoms": ["O 1.44 -0.34 0.94", "H -2.93 1.28 2.43", "Sn -4.07 2.53 1.72", "Sn 1.45 0.78 -0.87", "Sn 3.43 -0.85 1.38", "Sn -0.57 -0.80 1.42", "Sn 1.40 -2.59 -1.32", "O 3.22 -2.50 -0.01", "O -0.40 -2.52 0.06", "O -0.66 0.99 0.12", "O 3.59 0.88 0.06", "O -4.51 1.01 0.26", "O -2.50 2.94 0.32", "Sn -4.34 -1.04 1.18", "Sn -0.45 2.79 1.36", "O 1.55 2.71 0.33", "O -2.61 -0.87 -0.03"], "next_states_found": [{"higher_by_eV": {"HSE06": 0.0}, "net_spin_μB": 1, "structure": "One Sn lies 0.91 Å outwards and 0.43 Å sideways from a site of Sn, with 1 H at 1.84 Å, 1 O at 2.22 Å and 1 Sn at 3.32 Å. From it, that site's other neighbours are 3 O at 3.08, 3.24 and 3.83 Å. One H lies 1.19 Å beyond the sheet's outer plane of atoms, leaning from its nearest atom, with 1 Sn at 1.84 Å. The sheet bends by 0.2 Å across the cell."}, {"higher_by_eV": {"HSE06": 0.03}, "net_spin_μB": 1, "structure": "One H lies 1.03 Å beyond the sheet's outer plane of atoms, leaning from its nearest atom, with 1 Sn at 1.84 Å. Of the host's atoms, these have drawn apart: O–Sn from 2.22 to 3.40 Å and O–Sn from 2.22 to 3.43 Å."}]}], "lowest_neutral_shapes_of_the_search": [{"method": "r²SCAN+rVV10, roughly, in the small cell", "above_the_lowest_eV": 0.0, "net_spin_μB": 1, "structure": "One O lies 1.72 Å along the normal and 0.05 Å sideways from a site of O, with 1 H at 0.97 Å and 2 Sn at 2.24 Å. From it, that site's other neighbours are 4 O at 2.98 (×2) and 3.00 (×2) Å and 2 Sn at 3.35 and 3.40 Å. One H lies 1.52 Å beyond the sheet's outer plane of atoms, in line with a site of O along the normal, with 1 O at 0.97 Å. The sheet bends by 0.2 Å across the cell."}, {"method": "r²SCAN+rVV10, roughly, in the small cell", "above_the_lowest_eV": 0.03, "net_spin_μB": 1, "structure": "One O lies 1.69 Å along the normal and 0.25 Å sideways from a site of O, with 1 H at 0.97 Å and 2 Sn at 2.24 Å. From it, that site's other neighbours are 4 O at 2.94 (×2) and 3.04 (×2) Å and 2 Sn at 3.24 and 3.47 Å. One H lies 1.48 Å beyond the sheet's outer plane of atoms, leaning from its nearest atom, with 1 O at 0.97 Å. The sheet bends by 0.2 Å across the cell."}, {"method": "r²SCAN+rVV10, roughly, in the small cell", "above_the_lowest_eV": 0.26, "net_spin_μB": 1, "structure": "One H lies 1.37 Å beyond the sheet's outer plane of atoms, leaning from its nearest atom, with 1 Sn at 1.84 Å."}, {"method": "r²SCAN+rVV10, roughly, in the small cell", "above_the_lowest_eV": 0.27, "net_spin_μB": 1, "structure": "One H lies 1.33 Å beyond the sheet's outer plane of atoms, leaning from its nearest atom, with 1 Sn at 1.87 Å."}], "run_times": ["r²SCAN+rVV10 single point in our DFT code (64 atoms): 26 s on 4 vCPUs (AMD EPYC).", "r²SCAN+rVV10 rough relaxations of the search, up to eight in turn, in our DFT code, 17 runs (65 atoms): 127 to 3,985 s each on 4 vCPUs (AMD EPYC, Intel Xeon).", "relaxations with a learned potential, and not DFT (65 atoms): 13 s on one shared H100.", "relaxations with the learned potential PET-MAD, and not DFT (65 atoms): 352 s on 16 vCPUs (AMD EPYC).", "r²SCAN+rVV10 single point in our DFT code, 6 runs (100 to 101 atoms): 32 to 94 s each on 16 vCPUs (AMD EPYC, Intel Xeon).", "r²SCAN+rVV10 relaxation in our DFT code, 13 runs (101 atoms): 63 to 660 s each on 16 vCPUs (AMD EPYC, Intel Xeon).", "HSE06 single point in our DFT code (100 atoms): 16 s on one H200.", "HSE06 relaxation in our DFT code, 11 runs (101 atoms): 12 to 51 s each on one H200.", "HSE06 relaxation in our DFT code, 6 runs (101 atoms): 18 to 92 s each on one H100.", "HSE06 search for a lower electronic state in our DFT code, 2 runs (101 atoms): 29 to 34 s each on one H200.", "r²SCAN+rVV10 search for a lower electronic state in our DFT code, 5 runs (101 atoms): 117 to 345 s each on 16 vCPUs (AMD EPYC, Intel Xeon).", "screened hybrid single point in our DFT code (100 atoms): 31 s on one H200.", "screened hybrid single point with a search for a lower electronic state in our DFT code, 2 runs (101 atoms): 38 to 94 s each on one H200.", "rev-vdW-DF2 single point in our DFT code (100 atoms): 28 s on 16 vCPUs (AMD EPYC).", "rev-vdW-DF2 relaxation with a search for a lower electronic state in our DFT code, 4 runs (101 atoms): 89 to 260 s each on 16 vCPUs (AMD EPYC, Intel Xeon).", "r²SCAN+rVV10 spin–orbit single point in our DFT code (100 atoms): 14 s on one H100.", "r²SCAN+rVV10 spin–orbit single point with a search for a lower electronic state in our DFT code, 3 runs (101 atoms): 11 to 24 s each on one H200.", "HSE06 search for a lower electronic state in our DFT code, 3 runs (101 atoms): 39 to 55 s each on one H100.", "screened hybrid single point with a search for a lower electronic state in our DFT code, 2 runs (101 atoms): 56 to 110 s each on one H100.", "r²SCAN+rVV10 spin–orbit single point with a search for a lower electronic state in our DFT code (101 atoms): 28 s on one H100."]}